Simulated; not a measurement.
{"formula": "BaRu2Si2", "space_group": "Fddd", "property": "Mössbauer parameters", "of": {"nucleus": "99Ru"}, "method": {"name": "r²SCAN", "program": "dft", "known_error": "In our tests its isomer shifts missed 11 measured ones by 0.06 mm/s on average, of a range of 1.9."}, "notes": ["The parameters are for atoms at rest. Velocities are for the γ ray of 89.4 keV. The coupling is eQVzz, for the excited level's tabulated quadrupole moment Q of +231 mb (Stone, IAEA, INDC(NDS)-0833, 2021).", "The isomer shift is against Ru metal, from the density at the nucleus by a straight line that is fitted to the measured shifts of 11 sites. Four of those are complex ions, which we calculated in salts of our own choice. We haven't compared this nucleus's calculated couplings with measured ones."], "structure": {"origin_choice": 2, "cell": {"a": 6.472, "b": 10.394, "c": 12.094}, "sites": [["Ba", "8a", 0.125, 0.125, 0.125], ["Ru", "16g", 0.125, 0.125, 0.4988], ["Si", "16f", 0.125, 0.4511, 0.125]], "relaxed_in": "r²SCAN", "starting_structure": "a calculated one from the Alexandria database"}, "values": {"sites": {"Ru": {"isomer_shift_mm_per_s": -0.25, "quadrupole_coupling_mm_per_s": 0.55, "Vzz_1e21_V_per_m2": 7.07, "asymmetry": 0.51, "Vzz_axis": "at 65° to its shortest bond (to Si)"}}}, "ground_state": {"method": "r²SCAN", "program": "dft", "energy_above_hull_meV_per_atom": 0, "magnetic_order": "none"}, "notes_on_the_results": {"notes": ["By Löwdin's projections, Ru's d orbitals hold 7.60 electrons, and dxy + dx²−y² − (dxz + dyz)/2 − dz² is −0.32, with z along the axis of Vzz. These counts move charge from anions to cations, so they compare only between sites with like neighbours, and to about 0.03 electron. A positive imbalance makes Vzz more positive, but uneven p orbitals, which aren't counted, often outweigh it."]}, "run_times": {"this_property": ["r²SCAN single point with electric field gradients, 2 runs (10 atoms): 10 s (1,024 k-points) and 23 s (2,048 k-points) on 16 vCPUs (AMD EPYC).", "r²SCAN single point (10 atoms, 8×8×8 k-mesh): 42 s on 4 vCPUs (AMD EPYC).", "Together these used 12 vCPU-minutes."]}}